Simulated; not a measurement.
{"title": "First ligand exchange, on amorphous InGaZnO₄ with 6.9 OH per nm²: Zr(NEtMe)₄ binds at O–H and loses NEtMe as HNEtMe", "sort": "first ligand exchange", "process": "Steps of this sort occur in a precursor's half-cycle of atomic layer deposition. These molecules and this surface are one of many combinations that were calculated for comparison, and need not be a working process.", "equation": "O–H* + Zr(NEtMe)₄ → O–Zr(NEtMe)₃* + HNEtMe", "notation": "A star marks what is bound to the surface. NEtMe is ethylmethylamido.", "surface": "amorphous InGaZnO₄ with 6.9 OH per nm²", "molecules": ["Zr(NEtMe)₄, tetrakis(ethylmethylamido)zirconium (TEMAZ)", "HNEtMe, ethylmethylamine"], "series": [{"series": "on several surfaces: Zr(NEtMe)₄ binds at X–H and loses NEtMe as HNEtMe", "what_changes": "the surface", "here": "amorphous InGaZnO₄ with 6.9 OH per nm²"}, {"series": "on amorphous InGaZnO₄ with 6.9 OH per nm²: M(NEtMe)₄ binds at O–H and loses NEtMe as HNEtMe", "what_changes": "the central atom M", "here": "Zr"}, {"series": "on amorphous InGaZnO₄ with 6.9 OH per nm²: ZrL₄ binds at O–H and loses L as HL", "what_changes": "the ligand L", "here": "NEtMe"}, {"series": "on amorphous InGaZnO₄ with 6.9 OH per nm²: Zr(NEtMe)₄ loses one NEtMe after another, the first as it arrives from the gas", "what_changes": "the number of ligands already lost", "here": 0}], "method": {"slab": "The slab was cut from a glass that the learned potential PET-MAD-S 1.6 quenched from the melt, and that r²SCAN+rVV10 relaxed to zero stress. Its lower part is held, and carries three split water molecules. That potential placed the water, and annealed the slab, and r²SCAN+rVV10 then chose among several forms. This is one patch of 1.2 nm² of one glass, whose sites differ from each other and from other patches'. For this record DFT relaxed all but the 49 held atoms of the slab's 105 (Ga₁₂In₁₂Zn₁₂H₁₄O₅₅), in a periodic cell of 10.83 by 10.76 Å at 88° (1.16 nm²) that is 32.5 Å high. Any DFT that went into making the slab beforehand, as for its lattice constants, was done in our DFT code, another plane-wave PAW code.", "dft": "Plane-wave PAW DFT in VASP 6.6.1, with a cutoff of 500 eV, the Γ point alone, Gaussian smearing of 0.01 eV and a dipole correction. Each gas is one molecule in a box, at the same cutoff. The PAW datasets are VASP's C_GW_new, Ga_d, H_GW, In_d, N_GW_new, O_GW_new, Zn_GW and Zr_sv_GW, whose projectors are applied in real space on slabs. Structures were converged on r²SCAN+rVV10's own forces, to 0.03 eV/Å unless a doubt says otherwise, by our optimiser, in which a learned potential only chooses the next point, or for some of this step's minima by a preconditioned L-BFGS on DFT's forces alone. Each energy is then a single point from a fresh start, with its total moment held at a whole number. Where a closed shell on a slab had orbitals that polarise easily, or a narrow gap, a start with opposed moments was tried too, and a triplet if that won, if the gap was narrow or, in r²SCAN+rVV10, if one atom had filled and empty levels close together. A molecule with a small gap was tried at other total moments. Other methods began from r²SCAN+rVV10's moments, and on a slab kept an open shell's total. The lowest state is given, and that search can miss a lower one. The values in HSE06-D3(BJ), rev-vdW-DF2 and RPBE are such single points on r²SCAN+rVV10's structures, and not those methods' own minima or saddles. RPBE has no dispersion term, so can put a state that dispersion binds, as it does a large adsorbed molecule, far too high. Short launches in RPBE start each run, seed its spins, and print the charges of r²SCAN+rVV10's orbitals, which they then hold still. Their energies and forces, of which VASP can warn, aren't used.", "search": "Paths were searched with the potential PET-MAD (PET-MAD-S 1.6, learned from r²SCAN without spin), with D3(BJ) added. From 32 choices of reacting atoms it relaxed 315 poses with the bonds half made, tried to climb from 41 of them to saddles, and drove the bonds from 20 other starts, and found 44 paths, repeats included. The choices were of these sorts: at an OH bonded to one Ga, with that group's own hydrogen; at an OH bonded to two Zn, with that group's own hydrogen; at an OH bonded to one Ga and one In, with that group's own hydrogen; at an OH bonded to one Ga, with the proton of a neighbour, an OH bonded to one Ga; at an OH bonded to two Zn, with the proton of a neighbour, an OH bonded to one In and one Zn; at an OH bonded to one Ga, with the proton of a neighbour, an OH bonded to two Zn; at an OH bonded to one Ga and one In, with the proton of a neighbour, an OH bonded to one Ga and one In; at an OH bonded to one Ga and one In, with that group's own hydrogen, from a start that also touches an OH bonded to two Zn; and 3 more. A second learned potential made 192 further searches for saddles and relaxed 200 poses of the adsorbed gas. One of the lowest paths was then tried in DFT. A lower path, or another reaction altogether, may exist. Any barrier between the gas and the path's start wasn't searched for in DFT. For the product, DFT also began from a like step's form, with this step's elements put in and relaxed on a learned potential."}, "known_errors": ["This sort of step missed our check against measurements. Against 4 measured apparent activation energies, of silanes with silica's OH and of water with Al–CH₃, with zero-point terms added, r²SCAN+rVV10 was off by 0.27 eV on average (31% of their mean size), and too low in 2. On the same structures the error was 0.26 eV (30%) in HSE06-D3(BJ), 0.28 eV (33%) in rev-vdW-DF2, 0.48 eV (56%) in RPBE. Of 5 differences over 0.3 eV between those cases, r²SCAN+rVV10 had the right sign in 3, and was off by 0.45 eV (55%) on average. One reference was measured in supercritical CO₂, and one is our slope through two measured rates. No barrier of a metal precursor, or on a nitride, was checked. As a rough test of energies, one molecule's ligand exchanges in r²SCAN+rVV10 released this share of a whole cycle's measured heat, which includes the film's condensation: 72% for Al₂O₃. These checks, and any counts of repeated searches, are from calculations in our DFT code, another code. On our DFT code's structures for 81 cases, VASP's barriers and energies differed from that code's by a mean 0.016 eV in r²SCAN+rVV10 (1.4% of their mean size), by 0.009 eV or less in HSE06-D3(BJ) and RPBE (under 1%), and by 0.031 eV in rev-vdW-DF2 (3%). In the 38 quickest of 64 cases that were repeated whole, r²SCAN+rVV10's values differed by a median 0.013 eV (1%). But three of those searches ended with another path or site, and had values up to fourfold, or 1.5 eV, apart.", "In 97 random steps of this kind, searched with one potential, a second search with twice the tries found a path more than 0.1 eV lower, or one with no barrier, in 16, where barriers averaged 0.9 eV. Three slower ones hadn't ended, and neither search can find a mechanism that wasn't among its routes.", "In our DFT code, a finer k-mesh moved barriers and reaction energies by under 0.01 eV on average (under 1%), and by 0.17 eV at most.", "Energies are electronic ones, extrapolated to no smearing, with no zero-point, thermal or entropy terms and no spin–orbit coupling. They hold for this slab and coverage, and the slab's size wasn't varied for this case."], "doubts": ["Some of these results are doubtful; see the notes after them."], "reacting_bonds": {"site_and_mechanism": "at an OH bonded to one Ga and one In, with that group's own hydrogen", "bonds_to_form": ["H96–N109", "Zr106–O82"], "bonds_to_break": ["O82–H96"], "bonds_free_to_break_or_stay": ["Zr106–N109"]}, "outcome": "No barrier was found along this path. DFT followed it downhill to the reacted state. It starts 0.70 eV below the reactants apart, with the gas's nearest atom 2.4 Å from one of the surface's. The gas can also stay whole, as the adsorbed complex, and the barrier from that is unknown. The path's largest rise is from the path's end to the products apart.", "values": [{"quantity": "barrier from the path's start to its end", "definition": "No saddle was found, in r²SCAN+rVV10. The other methods didn't test that.", "eV": {"r²SCAN+rVV10": 0.0}}, {"quantity": "largest rise", "definition": "Each method's own largest rise from one state to a later one, between the reactants and the products, among the states that it calculated, but for the adsorbed complex. In r²SCAN+rVV10 it's from the path's end to the products apart.", "eV": {"r²SCAN+rVV10": 0.21, "HSE06-D3(BJ)": 0.1, "rev-vdW-DF2": 0.07, "RPBE": 0.37}, "agreement": "The slab's 3 methods with dispersion span 0.14 eV, or 67% of r²SCAN+rVV10's value."}, {"quantity": "adsorption energy", "definition": "The energy of the adsorbed complex less that of the reactants apart. It's negative where the gas binds, before it reacts. Only places near the reacting sites were searched.", "eV": {"r²SCAN+rVV10": -2.47, "HSE06-D3(BJ)": -2.39, "rev-vdW-DF2": -2.11, "RPBE": 0.55}, "agreement": "The slab's 3 methods with dispersion agree on the sign, and span 0.36 eV, or 15% of r²SCAN+rVV10's value. RPBE, without dispersion, has the opposite sign to r²SCAN+rVV10."}, {"quantity": "reaction energy", "definition": "The energy of the products apart less that of the reactants apart. It's negative where the step releases energy. The surface after was relaxed from this path's end, and may not be in its lowest form.", "eV": {"r²SCAN+rVV10": -2.1, "HSE06-D3(BJ)": -2.19, "rev-vdW-DF2": -1.87, "RPBE": -0.56}, "agreement": "The slab's 3 methods with dispersion agree on the sign, and span 0.32 eV, or 15% of r²SCAN+rVV10's value. RPBE, without dispersion, has the same sign as r²SCAN+rVV10."}, {"quantity": "reaction energy to the lowest product found", "definition": "The same equation's energy, to the lowest product found, which DFT relaxed from a form that this or a like step had reached. This case's series take this value. Its route or site, before it relaxed: with the Zr on the path's own O and on a lattice O that has left a Ga, to which an NEtMe bridges. In it O69 is bonded to Zn73, Ga84 and Zr106; O82 is bonded to Ga84, Zr106 and In63; Zr106 is bonded to O82, N109, N145, O69 and N133.", "eV": {"r²SCAN+rVV10": -2.97, "HSE06-D3(BJ)": -2.98, "rev-vdW-DF2": -2.68, "RPBE": -1.13}, "agreement": "The slab's 3 methods with dispersion agree on the sign, and span 0.30 eV, or 10% of r²SCAN+rVV10's value. RPBE, without dispersion, has the same sign as r²SCAN+rVV10."}, {"quantity": "reaction energy before anything leaves", "definition": "The energy of the path's end less that of the reactants apart.", "eV": {"r²SCAN+rVV10": -2.32, "HSE06-D3(BJ)": -2.29, "rev-vdW-DF2": -1.94, "RPBE": 0.37}, "agreement": "The slab's 3 methods with dispersion agree on the sign, and span 0.38 eV, or 16% of r²SCAN+rVV10's value. RPBE, without dispersion, has the opposite sign to r²SCAN+rVV10."}, {"quantity": "desorption energy of what leaves", "definition": "The energy of the products apart less that of the path's end. It includes the surface's relaxation afterwards, and no barrier to it was searched for.", "eV": {"r²SCAN+rVV10": 0.21, "HSE06-D3(BJ)": 0.1, "rev-vdW-DF2": 0.07, "RPBE": -0.93}, "agreement": "The slab's 3 methods with dispersion agree on the sign, and span 0.14 eV, or 67% of r²SCAN+rVV10's value. RPBE, without dispersion, has the opposite sign to r²SCAN+rVV10."}], "notes": ["DFT's first path had no barrier, and ended on the surface, before anything left, at -2.32 eV from the reactants apart in r²SCAN+rVV10. It then tried the proposed paths whose products the potential put lower. That gave a path whose saddles and end reach -2.64 eV, and whose last energy, with any further reactions, is -2.75 eV. It was less sound or not clearly better, so this record gives the first. The first's last energy is -2.10 eV.", "HSE06-D3(BJ)'s exact exchange is on VASP's coarser grid (PRECFOCK = Fast). "], "states": {"about": "All of these are r²SCAN+rVV10's, unless a key names another method. An atom's number is its place in the cell, and a bonded neighbour is any atom within about 1.3 times the sum of the covalent radii, which at a saddle can be a mere contact. Energies count from the surface before the step, with any arriving gas far away. Stiff vibrations are the harmonic ones above 1300 cm⁻¹, of the atoms around the reacting bonds alone. A slab's gap and edges are those of the whole thin slab at its k-points, surface states and underside included, so they aren't the material's own. Where a molecule has no bound empty level, its LUMO is a state of its box. The dipole is the whole cell's, and is positive where its positive end is on top. Bader's charges are from VASP's smooth valence density, in basins that critic2 found, and in tests lay up to 0.23 e from those of our DFT code (about 6% of Si's, and 10% of H's). ", "in_order": [{"state": "the surface before the step", "is": "a minimum", "lengths_Å": {"O82–H96": 0.96}, "stiff_vibrations_per_cm": [3811], "bonded_neighbours_Å": {"O82": "H96 0.96, Ga84 1.95, In63 2.11", "H96": "O82 0.96"}, "bader_charges_e": {"O82": -1.3, "H96": 0.66}, "gap_eV": {"r²SCAN+rVV10": 1.86, "HSE06-D3(BJ)": 3.0}, "band_edges_from_the_vacuum_eV": {"r²SCAN+rVV10": {"highest_filled": -5.86, "lowest_empty": -4.0}, "HSE06-D3(BJ)": {"highest_filled": -6.68, "lowest_empty": -3.68}}, "dipole_e_Å": -0.34}, {"state": "the arriving gas", "is": "a molecule of ZrC₁₂H₃₂N₄", "lengths_Å": {"Zr106–N109": 2.06}, "bonded_neighbours_Å": {"Zr106": "N121 2.05, N109 2.06, N145 2.07, N133 2.08, C122 2.88", "N109": "C110 1.45, C108 1.45, Zr106 2.06"}, "bader_charges_e": {"Zr106": 2.34, "N109": -1.31}, "homo_lumo_gap_eV": {"r²SCAN+rVV10": 3.93, "HSE06-D3(BJ)": 4.72}}, {"state": "the adsorbed complex", "is": "a minimum off the path, the lowest that was found with the gas whole, which may lie at another site", "energy_eV": -2.47, "lengths_Å": {"Zr106–N109": 2.02, "Zr106–O66": 2.23, "N145–Ga81": 2.02}, "bonded_neighbours_Å": {"O66": "H102 0.96, Ga81 1.99, Zr106 2.23", "Ga81": "O67 1.88, O79 1.91, O69 1.99, O66 1.99, N145 2.02", "Zr106": "N109 2.02, N121 2.10, N133 2.14, N145 2.36, O66 2.23", "N109": "C110 1.45, C108 1.47, Zr106 2.02", "N145": "C144 1.47, C146 1.48, Ga81 2.02, Zr106 2.36"}, "bader_charges_e": {"O66": -1.35, "Ga81": 1.89, "Zr106": 2.43, "N109": -1.3, "N145": -1.26, "sum over the atoms from the gas": 0.2}, "gap_eV": {"r²SCAN+rVV10": 1.09, "HSE06-D3(BJ)": 1.96}, "dipole_e_Å": -0.05, "other_bonds_since_the_reactants": "O66–Zr106 and Ga81–N145 formed"}, {"state": "the path's start", "is": "no minimum, but the point from which DFT's free relaxation began, as the potential's search placed it", "energy_eV": -0.7, "lengths_Å": {"H96–N109": 2.51, "Zr106–O82": 4.54, "O82–H96": 0.97, "Zr106–N109": 2.08}}, {"state": "the path's end", "is": "a minimum", "energy_eV": -2.32, "lengths_Å": {"H96–N109": 1.02, "Zr106–O82": 2.1, "O82–H96": 2.54, "Zr106–N109": 2.61}, "bonded_neighbours_Å": {"O82": "Ga84 1.91, In63 2.07, Zr106 2.10", "H96": "N109 1.02", "Zr106": "N121 2.06, N145 2.07, N133 2.07, N109 2.61, O82 2.10", "N109": "H96 1.02, C110 1.47, C108 1.48, Zr106 2.61"}, "bader_charges_e": {"O82": -1.29, "H96": 0.43, "Zr106": 2.41, "N109": -1.2}, "gap_eV": {"r²SCAN+rVV10": 1.04, "HSE06-D3(BJ)": 1.91}, "dipole_e_Å": -0.1}, {"state": "the surface after the step", "is": "a minimum", "lengths_Å": {"Zr106–O82": 2.09}, "bonded_neighbours_Å": {"O82": "Ga84 1.89, In63 2.08, Zr106 2.09", "Zr106": "N145 2.06, N133 2.07, N121 2.08, O82 2.09, O69 2.36, C132 2.88"}, "bader_charges_e": {"O82": -1.29, "Zr106": 2.43}, "gap_eV": {"r²SCAN+rVV10": 0.52, "HSE06-D3(BJ)": 1.37}, "band_edges_from_the_vacuum_eV": {"r²SCAN+rVV10": {"highest_filled": -4.5, "lowest_empty": -3.98}, "HSE06-D3(BJ)": {"highest_filled": -5.08, "lowest_empty": -3.71}}, "dipole_e_Å": -0.34, "other_bonds_since_the_reactants": "O69–Zr106 formed"}, {"state": "the leaving gas", "is": "a molecule of C₃H₉N", "lengths_Å": {"H96–N109": 1.02}, "bonded_neighbours_Å": {"H96": "N109 1.02", "N109": "H96 1.02, C110 1.45, C108 1.46"}, "bader_charges_e": {"H96": 0.38, "N109": -1.13}, "homo_lumo_gap_eV": {"r²SCAN+rVV10": 5.11, "HSE06-D3(BJ)": 5.58}}]}, "structures": {"about": "Positions in Å of the reacting groups and the atoms that hold them, with the vacuum along +z. The slab is periodic in its plane, so two bonded atoms may be printed a cell apart. The minima and saddles are r²SCAN+rVV10's.", "the path's start": "In63 1.50 2.55 16.15; O82 0.99 4.26 17.27; Ga84 0.22 5.35 15.84; H96 0.61 4.28 18.16; Zr106 1.43 4.17 21.79; C107 -1.68 1.81 20.74; C108 -0.58 2.51 19.94; N109 -0.16 3.78 20.50; C110 -1.15 4.84 20.38; H111 -1.36 1.64 21.77; H112 -2.60 2.41 20.77; H113 -1.94 0.85 20.29; H114 -0.93 2.65 18.90; H115 0.29 1.85 19.89; H116 -0.76 5.77 20.83; H117 -1.39 5.07 19.33; H118 -2.10 4.61 20.89; C119 4.38 1.70 19.92; C120 4.17 2.63 21.11; N121 2.81 2.66 21.61; C122 2.39 1.41 22.23; H123 3.69 1.95 19.11; H124 4.22 0.66 20.19; H125 5.41 1.80 19.54; H126 4.87 2.33 21.92; H127 4.45 3.65 20.83; H128 2.30 0.58 21.51; H129 1.40 1.53 22.70; H130 3.09 1.09 23.02; C131 4.02 6.53 19.68; C132 2.59 6.06 19.94; N133 2.20 6.02 21.34; C134 2.19 7.31 21.99; H135 4.74 5.94 20.24; H136 4.15 7.58 19.96; H137 4.27 6.44 18.61; H138 1.89 6.68 19.35; H139 2.49 5.04 19.52; H140 1.76 7.22 22.99; H141 1.58 8.04 21.43; H142 3.19 7.75 22.10; C143 1.72 5.19 25.78; C144 1.68 4.06 24.75; N145 0.68 4.21 23.71; C146 -0.68 4.15 24.21; H147 2.54 5.04 26.49; H148 0.79 5.23 26.36; H149 1.86 6.15 25.29; H150 1.54 3.10 25.28; H151 2.67 3.99 24.27; H152 -0.94 5.01 24.84; H153 -0.85 3.24 24.82; H154 -1.39 4.12 23.38", "the path's end": "In63 1.51 2.57 16.15; O82 0.70 4.13 17.24; Ga84 0.19 5.29 15.81; H96 -0.87 2.24 17.88; Zr106 0.75 4.24 19.34; C107 -2.12 1.77 20.96; C108 -1.73 1.44 19.53; N109 -1.19 2.60 18.78; C110 -2.27 3.54 18.45; H111 -1.26 2.07 21.55; H112 -2.87 2.57 21.01; H113 -2.56 0.88 21.42; H114 -2.61 1.04 18.99; H115 -0.97 0.65 19.51; H116 -1.86 4.39 17.91; H117 -3.06 3.08 17.84; H118 -2.73 3.93 19.36; C119 4.43 1.87 19.27; C120 3.64 3.03 19.88; N121 2.20 2.87 19.86; C122 1.76 1.64 20.50; H123 4.06 1.63 18.27; H124 4.36 0.97 19.89; H125 5.49 2.14 19.19; H126 3.99 3.18 20.92; H127 3.89 3.97 19.36; H128 2.02 0.75 19.92; H129 0.67 1.64 20.62; H130 2.20 1.53 21.51; C131 3.99 6.91 18.38; C132 2.59 6.36 18.09; N133 1.79 6.04 19.26; C134 1.52 7.24 20.03; H135 4.56 6.24 19.02; H136 3.96 7.89 18.86; H137 4.54 7.02 17.44; H138 2.04 7.10 17.48; H139 2.69 5.47 17.46; H140 0.84 7.02 20.85; H141 1.07 8.02 19.39; H142 2.44 7.67 20.47; C143 0.51 5.40 23.20; C144 -0.19 4.38 22.30; N145 -0.43 4.83 20.94; C146 -1.50 5.80 20.84; H147 0.64 5.00 24.21; H148 -0.07 6.33 23.28; H149 1.49 5.65 22.80; H150 -1.14 4.07 22.77; H151 0.44 3.48 22.27; H152 -1.32 6.70 21.44; H153 -2.46 5.38 21.18; H154 -1.63 6.12 19.80"}, "notes_on_the_results": {"doubts": ["In the adsorbed complex the molecule comes within 2.4 Å of its periodic image, so the values are those of a crowded layer.", "This path's product lies 0.9 eV above the lowest that was found in r²SCAN+rVV10, so the rise to it is this path's alone, and the step's may be far lower."]}, "run_times": ["search for the step's paths with the learned potential PET-MAD and D3(BJ) (154 atoms): 11,927 s on 16 vCPUs (AMD EPYC).", "first guesses at the step's saddles with the learned potential PET-MAD and D3(BJ) (154 atoms): 841 s on 16 vCPUs (AMD EPYC).", "searches for saddles and their ends with a learned potential, and not DFT, 3 runs (154 atoms): 35 to 448 s each on one shared H100.", "turning groups about their bonds, with no energies: 5 s on 4 vCPUs (AMD EPYC).", "relaxations with a learned potential, and not DFT, 2 runs (141 to 154 atoms): 34 to 88 s each on one shared H100.", "checks of the proposed structures with the learned potential PET-MAD and D3(BJ), 2 runs (154 atoms): 87 to 772 s each on 8 vCPUs (AMD EPYC).", "r²SCAN+rVV10 relaxation in VASP, with the learned potential PET-MAD choosing the steps, 22 runs (105 to 154 atoms): 792 to 7,690 s each on 32 vCPUs (AMD EPYC, Intel Xeon).", "r²SCAN+rVV10 single point in VASP, after a rough start in RPBE, 29 runs (105 to 154 atoms): 679 to 20,036 s each on 32 vCPUs (AMD EPYC, Intel Xeon).", "r²SCAN+rVV10 relaxation of a molecule in VASP, with the learned potential PET-MAD choosing the steps, 5 runs (13 to 49 atoms): 131 to 4,454 s each on 8 vCPUs (AMD EPYC, Intel Xeon).", "r²SCAN+rVV10 single point of a molecule in VASP, after a rough start in RPBE, 5 runs (13 to 49 atoms): 125 to 6,164 s each on 8 vCPUs (AMD EPYC, Intel Xeon).", "r²SCAN+rVV10 search for saddles and their ends in VASP, with the learned potential PET-MAD choosing the steps, 2 runs (154 atoms): 8,681 to 10,019 s each on 32 vCPUs (AMD EPYC).", "search for the lowest product with the learned potential PET-MAD and D3(BJ) (154 atoms): 1,161 s on 16 vCPUs (AMD EPYC).", "relaxations with the learned potential PET-MAD and D3(BJ) (141 atoms): 224 s on 16 vCPUs (Intel Xeon).", "r²SCAN+rVV10 relaxation in VASP, by a preconditioned L-BFGS, 2 runs (141 atoms): 2,402 to 4,018 s each on 32 vCPUs (Intel Xeon).", "rev-vdW-DF2 single point in VASP, after a rough start in RPBE, 11 runs (105 to 154 atoms): 769 to 8,070 s each on 16 vCPUs (AMD EPYC, Intel Xeon).", "RPBE single point in VASP, after a rough start in RPBE, 11 runs (105 to 154 atoms): 434 to 5,310 s each on 16 vCPUs (AMD EPYC, Intel Xeon).", "HSE06-D3(BJ) single point in VASP, after a rough start in RPBE, 11 runs (105 to 154 atoms): 1,126 to 12,861 s each on 32 vCPUs (AMD EPYC, Intel Xeon).", "rev-vdW-DF2 single point of a molecule in VASP, after a rough start in RPBE, 3 runs (13 to 49 atoms): 66 to 4,615 s each on 8 vCPUs (AMD EPYC).", "RPBE single point of a molecule in VASP, after a rough start in RPBE, 3 runs (13 to 49 atoms): 30 to 2,104 s each on 8 vCPUs (AMD EPYC).", "HSE06-D3(BJ) single point of a molecule in VASP, after a rough start in RPBE, 3 runs (13 to 49 atoms): 53 to 379 s each on 8 vCPUs (AMD EPYC).", "r²SCAN+rVV10 force constants by finite differences in VASP, 9 runs (105 to 154 atoms): 5,256 to 39,357 s each on 32 vCPUs (AMD EPYC, Intel Xeon).", "r²SCAN+rVV10 force constants by finite differences in VASP, 4 runs (13 to 49 atoms): 2,172 to 14,054 s each on 8 vCPUs (AMD EPYC)."]}